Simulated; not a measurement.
{"formula": "Ca2Rh3ZnGa4", "space_group": "P-4m2", "property": "optical response and colour of a metal", "method": {"name": "r²SCAN", "program": "dft", "known_error": "In our tests on 21 metals, its reflectance near 633 nm missed the measured one by 4 percentage points in the median, but by 19 to 28 in copper, TiN and AuAl₂, and in an earlier test by 38 in VN."}, "notes": ["The spectrum is that of independent particles, without local fields or spin–orbit coupling. The free electrons' damping isn't calculated, but taken as 0.1 eV. The transitions between bands are smeared by 0.1 eV, and their lifetimes, which would smooth peaks and dips, are left out.", "A reflectance is a flat surface's at normal incidence, and the colour is that of its mirror reflection in daylight. They and ε are means over polarisations. The film is free-standing and has that mean ε, and the sunlight is AM1.5G. The sphere is far smaller than the wavelength, and a value for a range is a mean over photon energy.", "The lowest plasmon is taken as the first energy at which ε₁ rises through zero with an ε₂ under 2, or under 5 if that zero is sharp. The strongest peak of energy loss can lie far higher. Over 8 eV ε₁ often grazes zero, so the plasmon can be many eV wide, and another zero could have counted. Its energy hasn't been tested against measurement."], "values": {"unscreened_plasma_energy_of_free_electrons_eV": 4.65, "least_unscreened_plasma_energy_over_polarisations_eV": 3.85, "polarisation_of_plasmon_and_onset": "across c", "lowest_plasmon_eV": 13.71, "interband_onset_eV": null, "reflectance_percent": {"450 nm": 54, "550 nm": 59, "633 nm": 66, "650 nm": 69}, "permittivity_at_633_nm": {"ε1": -9.8, "ε2": 11}, "interband_ε2": {"0.5 eV": 99, "0.75 eV": 83, "1 eV": 44, "1.25 eV": 22, "1.5 eV": 18, "2 eV": 11, "3 eV": 9.0, "5 eV": 4.8}, "plasmonic_quality_−ε1/ε2_at_633_nm": 0.88, "colour_CIELAB": {"L*": 81, "a*": 4, "b*": 5, "C*": 6}, "sunlight_absorbed_by_an_opaque_piece_percent": 31, "daylight_through_a_10_nm_film_percent": 35, "width_of_hyperbolic_range_eV": 0.0, "absorption_of_a_small_sphere_in_water_um2_per_um3": {"400 to 700 nm": 24, "700 to 1350 nm": 4.0}, "mean_interband_ε2_from_800_to_2500_nm": 50}, "structure": {"cell": {"a": 4.112, "c": 10.701}, "sites": [["Ca", "2g", 0, 0.5, 0.2561], ["Rh", "1a", 0, 0, 0], ["Rh", "2g", 0, 0.5, 0.6325], ["Zn", "1b", 0.5, 0.5, 0], ["Ga", "1c", 0.5, 0.5, 0.5], ["Ga", "1d", 0, 0, 0.5], ["Ga", "2g", 0, 0.5, 0.8638]], "relaxed_in": "r²SCAN", "starting_structure": "a calculated one from the Alexandria database"}, "ground_state": {"method": "r²SCAN", "program": "dft", "energy_above_hull_meV_per_atom": 57, "magnetic_order": "none"}, "notes_on_the_results": {"notes": ["The free electrons' plasma energy is 4.65 eV (5.0 across c and 3.9 along c). The plasmon is given for light polarised across c, where the crystal conducts best. That polarisation's ε₁ first rises through zero at 4.35 eV, but with an ε₂ of 4.3 that is too damped to count as a plasmon. With such a loss a zero counts only if its width is under a fifth of its energy, and this one's width is 3.62 eV. The lowest zero that is sharp, or has little loss, is the plasmon at 13.71 eV.", "Up to 8 eV, the mean ε₂ of the transitions between bands has a local peak of 6.1 at 7.0 eV. For light polarised across c, the ε₂ of the transitions between bands is already over 1 at 0.3 eV, the lowest energy that is looked at, so no onset is given. A clear window, in which it stays under 1 just above the plasmon, is looked for only where the plasmon lies under 5 eV.", "At 633 nm, depending on the polarisation, it reflects 68% across c and 63% along c, a contrast of 5 points.", "The absorption of a small sphere of it in water has no strong, clear peak between 0.5 and 5 eV, but rises to 83 μm² per μm³ by 5 eV. The sphere's plasmon needs ε₁ near −3.5 and a small ε₂.", "From 4.35 eV to 5.06 eV, ε₁ is negative for one polarisation and positive for another, and that is the widest of several such stretches. But to count as hyperbolic it has to be larger in size than ε₂ in both, and no such range is 0.05 eV wide. Within that stretch it comes nearest at 4.68 eV, where ε is 0.57 + 4.9i across c and −1.8 + 5.4i along c."]}, "run_times": {"this_property": ["r²SCAN single point with independent-particle optics (10 atoms, 324 k-points, 162-point k-mesh for the optics, 151 bands, k·p interpolation between the k-points): 1.8 min on 4 vCPUs (AMD EPYC)."]}}